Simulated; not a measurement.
{"formula": "Hf3Ti2Ge3", "space_group": "P6_3/mcm", "property": "plasma frequency and Fermi velocity", "method": {"name": "r²SCAN", "program": "The DFT code and BoltzTraP2 26.3.1", "known_error": "In our tests on 28 metals, its plasma frequencies missed the measured ones by 13% in the median and were mostly too high, most of all in the magnets Fe and FeSn, at 1.7 and 2.6 times the measured."}, "notes": ["BoltzTraP2 interpolated the bands from 171 irreducible k-points. The sums over the Fermi surface are at 300 K, without spin–orbit coupling. The plasma frequency is Drude's, unscreened. All electrons are taken to have one mean free path λ, which isn't calculated. Correlations that make electrons heavier are left out."], "values": {"plasma_frequency_eV": 2.57, "rms_fermi_velocity_1e5_m_per_s": 3.27, "resistivity_times_mean_free_path_1e-16_ohm_m2": 25.5, "lowest_plasma_frequency_eV": 2.36, "highest_plasma_frequency_eV": 2.94, "resistivity_times_mean_free_path_along_best_axis_1e-16_ohm_m2": 18.9, "resistivity_times_mean_free_path_along_worst_axis_1e-16_ohm_m2": 30.8}, "structure": {"cell": {"a": 7.806, "c": 5.332}, "sites": [["Hf", "6g", 0.2508, 0, 0.25], ["Ti", "4d", "1/3", "2/3", 0], ["Ge", "6g", 0.6042, 0, 0.25]], "relaxed_in": "r²SCAN", "starting_structure": "a calculated one from the Open Quantum Materials Database"}, "ground_state": {"method": "r²SCAN", "program": "dft", "energy_above_hull_meV_per_atom": 0, "magnetic_order": "none"}, "notes_on_the_results": {"notes": ["The plasma frequency is 2.36 eV in the ab plane and 2.94 along c, with a root mean square of 2.57. On their own k-mesh, these sums have 0.41 states per eV and atom at the Fermi level.", "The resistivity times λ is 30.8 × 10⁻¹⁶ Ω m² in the ab plane and 18.9 along c, with a harmonic mean of 25.5."]}, "run_times": {"this_property": ["r²SCAN single point with band energies, 5 runs (16 atoms, 200 k-points): from 9 s (bands at 35 k-points) to 85 s (bands at 320 k-points) on 16 vCPUs, summing to 2.9 min.", "BoltzTraP2, band interpolation and Boltzmann transport, 3 runs (16 atoms, 7 bands): from 3 s (35 irreducible k-points) to 3 s (171 irreducible k-points) on 4 vCPUs (Intel Xeon), summing to 9 s.", "Together these used 46 vCPU-minutes."]}}